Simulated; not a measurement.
{"material": "amorphous SiO₂/largely crystalline HfO₂ with an oxide layer of Sn", "family": "dipole layers between amorphous silica and largely crystalline hafnia", "design": {"dopant": "Sn", "codopant": null, "share": 50}, "added_cations_1e14_per_cm2": {"Sn": 7.26}, "method": "Learned potentials made this structure. NEP89 quenched the two films, and PET-MAD relaxed them, and then, with every mass set to 25 u, melted the middle of the stack at 5000 K, held it at 3200 K for 4.5 ps, cooled it to 1400 K in 9 ps and then to 100 K, and relaxed it. r²SCAN at 500 eV (PAW, Γ point, dipole correction) then relaxed it for up to 12 steps, towards 0.12 eV/Å. Atoms tagged 0 stayed where the potentials put them, and those tagged 2 moved as one body. The undoped stacks' and crystalline oxides' values were calculated beforehand in the DFT code, with the same PAW files. A threshold shift is the vacuum step of a blank, which is the same stack with a layer of HfO₂, less this stack's.", "check_against_measurements": "This method missed its check: for six elements, differences between mean shifts were 0.32 V off, where 0.25 was allowed and predicting no change gives 0.44. That supports a large change's direction, and not its size. The other quantities are unchecked. No measured shift was compared for Sn.", "limits": "There is no silicon channel, gate metal or fixed charge, and the layer was put at the interface by hand. The potentials have no explicit long-range electrostatics. PET-MAD's energies favour large dipoles more than r²SCAN's do, so it probably exaggerates differences between layers. The slab's free faces can set its gap. The melt's height is fixed by an assumed volume for each oxide, which the added thickness mostly repeats.", "note": "This is one small glass. Its step scatters from glass to glass by 0.6 to 1.2 V, depending on the layer, so only the mean of many is a prediction. A state's shares are as the DFT code divides it among the atoms, and another division would give other shares.", "zero_of_the_shifts": "The blank only adds HfO₂ to HfO₂, which should shift nothing, yet its vacuum step lies 0.26 ± 0.05 V from that of the stack with no layer, for an unknown cause. So the zero of these shifts is unsure by about that much, and those from the blank were mostly more negative than the measured ones. This layer's mean shift is negative from the blank and positive from the stack with no layer, so the calculation doesn't show which way it moves a threshold.", "threshold_shift_of_all_cells_V": {"mean": -0.005, "standard_error": 0.066, "cells": 121, "mean_from_the_stack_with_no_layer": 0.246}, "r2SCAN": {"vacuum_step_hafnia_less_silica_eV": -1.691, "slab_gap_eV": 2.899, "highest_filled_state_shares": {"O": 0.96, "Si": 0.03, "Hf": 0.01, "Sn": 0.0}, "lowest_empty_state_shares": {"O": 0.59, "Si": 0.01, "Hf": 0.06, "Sn": 0.34}, "threshold_shift_V": 0.103, "largest_force_left_eV_per_angstrom": 0.563, "dopants": {"Sn": {"effective_coordination_number": 5.08, "oxygen_bond_angstrom": 2.03, "share_of_its_oxygens_on_Si": 0.25, "share_of_its_oxygens_on_Hf": 0.81}}, "Si_O_Si_bridges": 41, "oxygens_on_one_Si": 14, "O_O_bonds": 0}, "structure_from_the_learned_potentials": {"cell_angstrom": [10.5, 10.5, 29.0], "elements": "O Si O O Si O O O O O O O Si Si O O Si Si O O Si O O O O O O Si Si O Si Si O Si Si Si O Si O O O Si Si O O O O O Si Si O O Si Si O O O O O O Si O O O O Si O O O O Si O O O O Hf O O Hf O O O O O O O Hf O O O O O O Hf O O O O Hf O O O Hf Hf O O Hf Hf O O O O O O O O Hf O Hf O Hf Hf O Hf O Hf O Hf O Hf Hf O Hf O O Hf O Hf Hf O O Hf O Hf O Sn Sn Sn O O O O O Sn O O O O O O O Sn Sn O O O Sn Sn", "tags": "111010100010011100000100100111111011000101011111000100100001010010110010122222112211112221212122112212111122211111121222122221212111212122211211111111111111111111111111", "positions_angstrom": [[2.751, 4.926, 10.387], [1.338, 7.606, 11.572], [10.428, 1.342, 10.361], [10.174, 3.996, 5.144], [4.894, 1.818, 11.337], [6.128, 1.006, 5.622], [4.024, 2.758, 10.328], [4.032, 7.667, 8.245], [0.287, 7.834, 7.46], [8.171, 8.088, 7.809], [5.896, 9.067, 14.133], [9.475, 1.37, 5.535], [5.433, 10.312, 6.516], [3.092, 3.699, 9.35], [9.66, 8.542, 9.796], [4.032, 2.66, 18.304], [9.619, 8.668, 8.209], [2.504, 10.096, 6.778], [2.319, 4.42, 5.522], [2.261, 8.677, 5.975], [0.765, 8.012, 5.915], [6.864, 6.968, 9.843], [1.303, 0.606, 6.405], [10.314, 9.224, 5.304], [8.208, 7.691, 11.934], [5.412, 8.695, 6.198], [7.575, 3.194, 5.446], [1.8, 4.78, 11.713], [5.629, 7.7, 15.005], [4.397, 0.598, 12.318], [6.906, 6.819, 11.45], [8.849, 1.157, 10.708], [10.104, 4.003, 9.721], [4.936, 7.294, 6.941], [2.339, 3.728, 14.562], [0.581, 2.789, 10.187], [6.409, 2.52, 7.748], [6.594, 1.3, 8.809], [6.242, 6.45, 7.388], [1.791, 2.75, 9.115], [8.523, 5.543, 8.368], [9.235, 8.772, 11.34], [10.264, 0.127, 6.189], [8.14, 1.215, 9.26], [1.1, 3.324, 11.631], [9.466, 1.096, 16.047], [7.147, 5.261, 11.797], [5.556, 7.403, 12.048], [9.132, 2.937, 5.852], [0.816, 5.0, 5.776], [6.099, 10.469, 7.999], [1.917, 7.84, 10.074], [6.217, 2.586, 6.123], [9.75, 4.507, 8.241], [0.813, 6.063, 11.681], [9.269, 3.171, 7.456], [0.504, 5.069, 7.374], [4.152, 6.164, 6.064], [0.719, 6.55, 5.212], [3.999, 9.111, 10.62], [3.755, 4.588, 6.295], [2.46, 4.77, 13.211], [2.544, 9.824, 8.37], [3.454, 4.271, 7.859], [0.162, 8.597, 12.076], [7.463, 6.754, 8.381], [0.888, 3.003, 14.598], [5.938, 1.247, 10.273], [3.888, 0.28, 6.375], [4.923, 3.544, 5.796], [3.181, 8.615, 9.326], [9.679, 10.195, 7.652], [6.679, 0.8, 19.927], [2.787, 2.592, 21.836], [0.061, 2.583, 22.031], [4.191, 7.833, 22.326], [2.819, 0.834, 23.787], [8.071, 0.835, 23.788], [8.756, 6.656, 15.816], [2.447, 7.746, 12.786], [0.055, 6.08, 22.035], [8.065, 4.334, 23.802], [1.533, 8.083, 19.335], [6.839, 6.636, 15.13], [4.59, 0.693, 16.398], [3.535, 2.659, 14.535], [9.438, 4.33, 22.326], [2.815, 4.332, 23.797], [0.38, 0.828, 23.846], [9.215, 4.59, 19.912], [2.778, 6.077, 21.839], [9.025, 6.92, 17.757], [8.028, 6.078, 21.841], [5.307, 4.317, 18.716], [8.038, 2.594, 21.841], [0.062, 9.578, 22.027], [9.187, 0.833, 20.226], [6.45, 5.987, 18.168], [1.529, 2.582, 23.419], [8.068, 7.831, 23.792], [9.122, 7.842, 20.248], [5.626, 7.838, 23.856], [2.468, 6.084, 19.688], [7.83, 2.518, 19.73], [0.233, 6.911, 15.362], [3.427, 9.986, 14.377], [4.191, 4.334, 22.326], [6.78, 2.586, 23.423], [5.307, 9.582, 22.034], [5.166, 8.223, 16.499], [9.297, 2.486, 18.312], [8.66, 8.656, 15.614], [6.686, 8.074, 19.609], [2.344, 7.843, 16.458], [4.071, 9.548, 18.308], [0.376, 7.831, 23.851], [4.771, 1.121, 14.379], [5.631, 0.834, 23.849], [9.443, 7.829, 22.323], [5.624, 4.334, 23.855], [5.137, 7.6, 18.45], [4.197, 0.836, 22.322], [2.816, 7.831, 23.794], [6.775, 6.083, 23.426], [5.312, 2.587, 22.033], [5.314, 0.99, 18.394], [5.304, 6.086, 22.04], [0.469, 7.99, 17.586], [2.785, 9.581, 21.838], [7.94, 6.264, 19.638], [8.092, 9.654, 19.64], [8.452, 2.365, 11.684], [1.528, 9.578, 23.419], [3.976, 0.84, 20.158], [8.037, 9.581, 21.839], [2.586, 2.567, 19.669], [0.374, 4.33, 23.852], [9.448, 0.83, 22.321], [6.778, 9.583, 23.421], [6.492, 2.682, 18.131], [3.92, 5.956, 18.304], [1.524, 6.078, 23.423], [3.915, 7.782, 20.192], [4.294, 8.808, 12.632], [1.271, 2.634, 17.9], [9.615, 2.986, 15.438], [7.347, 3.577, 12.682], [2.258, 6.694, 14.811], [9.535, 4.583, 16.603], [8.629, 10.26, 11.497], [3.939, 4.333, 20.241], [5.579, 2.708, 12.564], [2.48, 4.907, 15.669], [3.295, 9.62, 16.353], [9.673, 9.598, 18.242], [6.781, 1.19, 14.763], [0.982, 6.036, 18.206], [7.018, 10.287, 17.701], [1.439, 10.035, 17.18], [1.458, 0.748, 19.675], [4.215, 7.164, 14.351], [0.038, 4.236, 18.387], [7.768, 10.373, 15.857], [8.332, 3.964, 14.303], [1.457, 4.262, 19.918], [6.726, 4.33, 20.094], [2.7, 9.646, 19.811], [0.119, 0.897, 18.082]]}, "structure_after_r2SCAN": {"cell_angstrom": [10.5, 10.5, 29.0], "elements": "O Si O O Si O O O O O O O Si Si O O Si Si O O Si O O O O O O Si Si O Si Si O Si Si Si O Si O O O Si Si O O O O O Si Si O O Si Si O O O O O O Si O O O O Si O O O O Si O O O O Hf O O Hf O O O O O O O Hf O O O O O O Hf O O O O Hf O O O Hf Hf O O Hf Hf O O O O O O O O Hf O Hf O Hf Hf O Hf O Hf O Hf O Hf Hf O Hf O O Hf O Hf Hf O O Hf O Hf O Sn Sn Sn O O O O O Sn O O O O O O O Sn Sn O O O Sn Sn", "tags": "111010100010011100000100100111111011000101011111000100100001010010110010122222112211112221212122112212111122211111121222122221212111212122211211111111111111111111111111", "positions_angstrom": [[2.543, 5.17, 10.208], [1.459, 7.88, 11.664], [10.429, 1.482, 10.521], [10.174, 3.996, 5.144], [4.943, 2.171, 11.204], [6.128, 1.006, 5.622], [4.208, 3.238, 10.272], [4.032, 7.667, 8.245], [0.287, 7.834, 7.46], [8.171, 8.088, 7.809], [6.134, 9.907, 13.769], [9.475, 1.37, 5.535], [5.433, 10.312, 6.516], [3.042, 3.883, 9.345], [9.717, 8.606, 9.798], [4.546, 3.718, 17.945], [9.619, 8.668, 8.209], [2.504, 10.096, 6.778], [2.319, 4.42, 5.522], [2.261, 8.677, 5.975], [0.765, 8.012, 5.915], [6.935, 6.953, 9.879], [1.303, 0.606, 6.405], [10.314, 9.224, 5.304], [8.396, 7.719, 11.935], [5.412, 8.695, 6.198], [7.575, 3.194, 5.446], [1.857, 5.034, 11.683], [6.03, 8.599, 14.769], [4.285, 1.034, 12.157], [7.004, 6.942, 11.503], [8.833, 1.269, 10.758], [10.126, 4.062, 9.727], [4.936, 7.294, 6.941], [2.727, 4.43, 14.421], [0.607, 2.917, 10.323], [6.409, 2.52, 7.748], [6.594, 1.3, 8.809], [6.242, 6.45, 7.388], [1.862, 2.757, 9.309], [8.523, 5.543, 8.368], [9.313, 8.893, 11.333], [10.264, 0.127, 6.189], [8.129, 1.238, 9.305], [1.084, 3.602, 11.723], [9.899, 1.941, 15.776], [7.045, 5.421, 12.025], [5.773, 7.831, 12.019], [9.132, 2.937, 5.852], [0.816, 5.0, 5.776], [6.099, 10.469, 7.999], [2.046, 7.974, 10.168], [6.217, 2.586, 6.123], [9.75, 4.507, 8.241], [0.932, 6.356, 11.911], [9.269, 3.171, 7.456], [0.504, 5.069, 7.374], [4.152, 6.164, 6.064], [0.719, 6.55, 5.212], [4.149, 9.331, 10.476], [3.755, 4.588, 6.295], [2.936, 5.026, 12.895], [2.544, 9.824, 8.37], [3.454, 4.271, 7.859], [0.256, 8.873, 12.076], [7.463, 6.754, 8.381], [1.244, 3.829, 14.629], [5.845, 1.327, 10.206], [3.888, 0.28, 6.375], [4.923, 3.544, 5.796], [3.256, 8.684, 9.306], [9.679, 10.195, 7.652], [7.244, 1.903, 19.611], [3.362, 3.687, 21.499], [0.636, 3.678, 21.694], [4.766, 8.928, 21.989], [3.394, 1.93, 23.45], [8.646, 1.93, 23.45], [9.166, 7.675, 15.586], [2.626, 8.228, 12.798], [0.63, 7.175, 21.698], [8.64, 5.429, 23.465], [2.044, 9.119, 19.172], [7.243, 7.55, 14.911], [5.15, 1.544, 16.134], [3.858, 3.291, 14.564], [10.013, 5.425, 21.99], [3.39, 5.427, 23.46], [0.955, 1.924, 23.509], [9.752, 5.597, 19.587], [3.353, 7.173, 21.502], [9.466, 8.002, 17.511], [8.603, 7.173, 21.504], [5.832, 5.376, 18.361], [8.612, 3.689, 21.504], [0.636, 10.673, 21.69], [9.789, 1.977, 19.79], [6.988, 7.053, 17.867], [2.103, 3.678, 23.082], [8.642, 8.926, 23.455], [9.684, 8.918, 19.918], [6.201, 8.933, 23.519], [3.023, 7.158, 19.392], [8.354, 3.632, 19.361], [0.685, 8.092, 15.333], [3.644, 10.686, 14.293], [4.766, 5.429, 21.989], [7.354, 3.681, 23.086], [5.882, 10.678, 21.697], [5.665, 9.239, 16.243], [9.749, 3.58, 17.77], [8.942, 9.622, 15.256], [7.233, 9.122, 19.34], [2.849, 8.769, 16.445], [4.616, 10.576, 18.103], [0.951, 8.926, 23.514], [5.01, 1.767, 14.085], [6.206, 1.929, 23.512], [10.018, 8.924, 21.986], [6.199, 5.429, 23.518], [5.678, 8.636, 18.176], [4.772, 1.931, 21.985], [3.39, 8.926, 23.457], [7.35, 7.178, 23.089], [5.887, 3.682, 21.696], [5.83, 2.048, 18.077], [5.879, 7.181, 21.703], [0.919, 9.021, 17.411], [3.36, 10.676, 21.501], [8.48, 7.342, 19.323], [8.573, 10.71, 19.322], [8.365, 2.504, 11.662], [2.102, 10.674, 23.082], [4.529, 1.935, 19.823], [8.612, 10.676, 21.502], [3.145, 3.645, 19.365], [0.948, 5.425, 23.516], [10.023, 1.925, 21.984], [7.352, 10.678, 23.084], [7.019, 3.735, 17.777], [4.449, 7.003, 17.974], [2.098, 7.173, 23.086], [4.471, 8.81, 19.883], [4.51, 9.294, 12.453], [1.744, 3.642, 17.707], [9.982, 3.899, 15.463], [7.511, 3.731, 12.891], [2.631, 7.618, 14.82], [10.066, 5.714, 16.308], [8.616, 10.342, 11.502], [4.504, 5.394, 19.905], [5.685, 2.979, 12.439], [2.878, 5.756, 15.378], [3.754, 10.542, 16.23], [10.133, 10.634, 17.955], [7.148, 2.087, 14.359], [1.468, 7.102, 17.98], [7.498, 11.285, 17.428], [1.963, 11.036, 17.112], [1.999, 1.827, 19.482], [4.574, 7.983, 14.293], [0.589, 5.311, 18.082], [8.213, 11.379, 15.574], [8.662, 4.564, 14.207], [2.017, 5.338, 19.613], [7.26, 5.383, 19.743], [3.188, 10.715, 19.51], [0.591, 1.921, 17.952]]}, "run_times": ["melt and quench of 2 cells with the learned potential PET-MAD, 64 runs (168 atoms): 2,210 to 6,397 s each on 4 vCPUs (AMD EPYC, Intel Xeon).", "r²SCAN relaxation, 126 runs (168 atoms): 108 to 1,826 s each on 16 vCPUs (AMD EPYC, Intel Xeon).", "HSE06 single point, 4 runs (168 atoms): 455 to 894 s each on 16 vCPUs (AMD EPYC, Intel Xeon)."]}